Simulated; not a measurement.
{"formula": "MgAlON", "space_group": "Pca2_1", "property": "spontaneous polarisation and its reversal", "method": {"name": "r²SCAN, by the Berry phase along a path from a relaxed non-polar structure, at 0 K", "program": "The DFT code, with our own scripts for that structure, the path, the branch and the barrier", "known_error": "In our tests on 22 ferroelectric phases, the polarisation at 0 K was typically 28% from the one measured at finite temperature and usually too high, by half or more in all five with barriers under 5 meV per atom. At worst it was 6.6 times the measured one in SrBi₂Ta₂O₉ and 3.5 times in Sn₂P₂S₆, or 1.9 and 2.3 times other published values, which we took up only after seeing those misses. No measurement tests the barrier or the field."}, "notes": ["The polarisation is the change from the reference, a non-polar structure halfway to the reversed crystal, on the one branch that the Berry phase follows over 7 points of a path from there to the crystal, which are interpolated and not relaxed. It is the charge that this route carries, and one that moves other atoms, or turns whole molecules, can give another size or the opposite sign.", "The reference was relaxed with its symmetry held, and is given with its own axes, origin and order of sites.", "The shifts of the crystal's sites run from the reference to the crystal, and are measured from the mean of the O atoms.", "The ideal field comes from the path's steepest slope of the energy against the polarisation, with the whole crystal turning over at once. Real crystals switch at far lower fields, by moving the walls between domains, if they don't break down first.", "Of six far references that were found, DFT was given only the two that a learned potential, PET-OMat, chose after relaxing each itself. No value here is the potential's.", "The remaining notes are on the crystal's structure and ground state.", "The gap in r²SCAN is typically 20 to 30% too narrow, by our tests."], "caution": "Some of these results are doubtful; see the notes after them.", "values": {"spontaneous_polarisation_μC_per_cm2": 108, "switching_barrier_upper_bound_meV_per_atom": 72.1, "polar_well_depth_upper_bound_meV_per_atom": 50.0, "ideal_switching_field_upper_bound_MV_per_cm": 31.0, "its_components_along_the_axes_μC_per_cm2": {"c": -108}, "quanta_between_branches_μC_per_cm2": {"c": 45.6}, "shifts_along_the_polarisation_Å": {"Mg": 0.51, "Al": 0.48, "O": 0.0, "N": -0.18}, "reference_band_gap_eV": 3.06, "reference_energy_above_the_crystal_meV_per_atom": 51.1, "reference_structure": {"space_group": "Pbcm", "cell": {"a": 6.782, "b": 5.893, "c": 4.139}, "sites": [["Mg", "4d", 0.1313, 0.0823, 0.25], ["Al", "4d", 0.3841, 0.5872, 0.25], ["O", "4d", 0.1369, 0.4284, 0.25], ["N", "4d", 0.386, 0.9068, 0.25]]}}, "structure": {"cell": {"a": 5.525, "b": 6.355, "c": 5.062}, "sites": [["Mg", "4a", 0.0829, 0.1343, 0], ["Al", "4a", 0.0867, 0.6143, 0.0067], ["O", "4a", 0.067, 0.1382, 0.6016], ["N", "4a", 0.0975, 0.6105, 0.6374]], "relaxed_in": "r²SCAN", "starting_structure": "a calculated one from the Open Quantum Materials Database"}, "ground_state": {"method": "r²SCAN", "program": "dft", "energy_above_hull_meV_per_atom": 85, "magnetic_order": "none"}, "notes_on_the_results": {"notes": ["The path has a hump, 54% of the way from the crystal to the reference. It may be far smaller or absent on a better path, and another route could be easier. Without the hump, the barrier would be the reference's own height.", "The path has a gap at every point that was calculated.", "Another reference, in space group P4/nmm, lies 50.0 meV per atom above the crystal, so the polar well is at most that deep. Its unrelaxed path's barrier is 233 meV per atom. It gives the same polarisation.", "The search went on to far references, which take a large shear, or a shift of over 1.2 Å for some atom or 0.56 Å as a root mean square. Their paths' values are printed only for comparison, since a real crystal may well not switch by so long a route.", "A far one, in space group Pmma, lies 90.5 meV per atom above the crystal. Its unrelaxed path's barrier is 249 meV per atom, and it carries 108 μC/cm².", "A far one, in space group Pmma, lies 290 meV per atom above the crystal. Its unrelaxed path's barrier is 333 meV per atom, and it carries 108 μC/cm²."]}, "run_times": {"this_property": ["r²SCAN relaxation, 8 runs (16 atoms): from 7 s (64 k-points, 2 steps) to 17 s (48 k-points, 11 steps) on 4 vCPUs (AMD EPYC), summing to 88 s.", "r²SCAN single point, 5 runs: from 8 s (8 atoms, 486 k-points) to 15 s (16 atoms, 240 k-points) on 4 vCPUs (AMD EPYC), summing to 57 s.", "r²SCAN single point with band energies, 5 runs: from 5 s (8 atoms, 128 k-points, bands at 3 k-points) to 9 s (16 atoms, 60 k-points, bands at 4 k-points) on 4 vCPUs (AMD EPYC), summing to 36 s.", "r²SCAN single point with band energies, 3 runs (16 atoms): from 5 s (72 k-points, bands at 102 k-points) to 6 s (60 k-points, bands at 102 k-points) on 16 vCPUs (AMD EPYC), summing to 17 s.", "r²SCAN single point with Berry-phase polarisation, 35 runs (16 atoms): from 16 s (144 k-points) to 39 s (150 k-points) on 4 vCPUs (AMD EPYC), summing to 17 min.", "The learned potential PET-OMat, screening of polarisation-switching paths (16 atoms, 6 paths): 22 s on 4 vCPUs (AMD EPYC).", "Together these used 88 vCPU-minutes."]}}